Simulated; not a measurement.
{"formula": "InS", "space_group": "Pnnm", "property": "band gap under pressure", "method": {"name": "r²SCAN, from cells of slightly less and more volume with the shape and atoms relaxed, at 0 K", "program": "dft", "known_error": "In our tests of r²SCAN on nine mostly stiff crystals without moments, the gap's dE/d ln V was on average 1.0 eV from the measured one and its dE/dP 7 meV per GPa, though a soft crystal's error per GPa can be many times that."}, "notes": ["The remaining notes are on the crystal's structure and ground state.", "The gap in r²SCAN is typically 20 to 30% too narrow, by our tests."], "caution": "Some of these results are doubtful; see the notes after them.", "structure": {"cell": {"a": 4.706, "b": 10.657, "c": 3.964}, "sites": [["In", "4g", 0.124, 0.1194, 0], ["S", "4g", 0.0419, 0.6552, 0]], "relaxed_in": "r²SCAN", "starting_structure": "a measured one from the Crystallography Open Database"}, "values": {"gap_slope_with_pressure_meV_per_GPa": -287, "gap_slope_with_log_volume_eV": 5.69, "least_direct_gap_slope_with_log_volume_eV": 0.88, "hydrostatic_bulk_modulus_GPa": 19.8}, "ground_state": {"method": "r²SCAN", "program": "dft", "energy_above_hull_meV_per_atom": 0, "band_gap_eV": 1.79, "magnetic_order": "none"}, "notes_on_the_results": {"notes": ["With 2% less and more volume (steps of 0.02 in ln V), and the shape and atoms relaxed, the pressure changes by +0.42 and −0.37 GPa, which is a bulk modulus of 19.8 GPa. Each 1% of volume changes a by 1.00%, b by −0.06% and c by 0.06%.", "The r²SCAN gap changes by −117 meV when squeezed and by +110 meV when stretched, so dE/d ln V is 5.69 eV and dE/dP is −287.0 meV per GPa.", "The least direct gap changes by −21 meV when squeezed and by +14 meV when stretched, so its dE/d ln V is 0.88 eV and its dE/dP is −44.2 meV per GPa.", "A slope of under 1 eV in the volume is within the method's error, so even its sign is unsure.", "The remaining notes are on the crystal's structure and ground state.", "Its volume ends 7% larger than in the measured structure from which it began, which is beyond the usual error."]}, "run_times": {"this_property": ["r²SCAN relaxation in a fixed cell, 6 runs (8 atoms, 192 k-points): from 3 s (1 step) to 28 s (6 steps) on 16 vCPUs (AMD EPYC), summing to 76 s.", "r²SCAN single point with band energies, 3 runs (8 atoms, bands at 53 k-points): from 5 s (60 k-points) to 5 s (48 k-points) on 4 vCPUs (AMD EPYC), summing to 15 s.", "Together these used 21 vCPU-minutes."]}}